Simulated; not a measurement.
{"film": "amorphous In–Ga–Zn oxide (In:Ga:Zn = 2:2:1)", "defect": "one Cl in place of an O", "method": "Plane-wave PAW DFT in our DFT code, at the one k-point (¼, ¼, ¼) and at the film's own fixed lattice. r²SCAN found the structures, with the middle of a smooth cutoff at 330 eV in the searches and then at 540 eV. HSE06, DD-PBE0 and HISS are single points at those structures, at 510 eV. DD-PBE0 has 1/ε∞ = 0.278 of exact exchange, by the film's calculated ε∞, and HISS is a double range-separated hybrid. An even number of electrons was relaxed without spin, and then tested for a lower magnetic state in r²SCAN, but not in the hybrids. \"HSE06, relaxed\" is no single point, but has each structure converged again in HSE06. At each charge DFT relaxed starting structures about the site. Where a first round of those gave a form of the wanted sort, with an even number of electrons, a learned potential proposed more. The lowest form of that sort was taken, which needn't be the lowest in the cell. Where hops were searched, it then settled, step by step, into any lower minimum that it reaches with its charge kept, either over less than 0.2 eV or, if that minimum is no hop away, by a way no higher than its lowest hop. The film wasn't annealed about it. At +1 it's the ion Cl⁻ at the chosen O's site, or within 2.5 Å of it. At −1, r²SCAN searched for a form that traps two further electrons on metals, of which one lies within 4.2 Å of that site or of the ion. Where there is none, or the level (+1/−1) lies over the conduction edge, it's a shallow donor as far as this search shows, and any such trap is at most metastable. Its starts had the ion at or beside its site, so that form and level are for an ion that has had no time to diffuse away. Parting into a neutral vacancy and a distant ion is often lower, and is estimated apart, where both were calculated. That adds the vacancy's formation energy to that of the added ion that is its cell's lowest in r²SCAN, with no interaction or barrier. Charge 0 wasn't searched, since all three traps of one electron that we tested gave it to the band in a larger cell. A formation energy has the Fermi level at the same method's conduction edge, counts Cl from ½Cl₂ and O from ½O₂ at rest, and has Kumagai and Oba's correction for a charge's images. A level (q/q′) is the Fermi level at which those charges' lowest forms tie. Unless they say otherwise, levels are counted from the same method's conduction edge in the perfect cell, with its atoms at rest, so a positive one is in the band. The valence edge is that cell's highest filled level, and a level under it means that the holes would rather be in the band. Two charges' forms may lie at different places, and what is calculated from both then includes the energy of that move. A site that has no such form, as one that traps nothing, has no value. Two sites that lead to one form count once. Each quantity is over the sites that have it in all the methods shown, if there are at least four, and a method that lacks over a fifth of its sites isn't shown. Any groups are by the metals about the defect's anion, or for a level or a filling about the O that was taken out.", "film's_making": "The film is modelled by 8 cubic, periodic and stoichiometric cells of 168 atoms, with no surface and no hydrogen of their own. A learned potential cooled each from a melt, at 10 K/ps from 1,900 to 700 K, at no pressure. r²SCAN relaxed the cells to zero pressure, though a cube keeps a shear stress of about 1 GPa, and aged them: it put a vacancy (neutral, and +2) or a proton at each O, or a hydride beside each metal atom, relaxed, undid that and relaxed again, and kept any form that was over 0.04 eV lower with no O–O or metal–metal bond. A wider search can still find lower ones. A sputtered or ALD film isn't made so, and its structure may differ.", "known_errors": {"levels": "At 30 sites of ten such defects in three compositions, r²SCAN's search was repeated with up to twice the starts and other random shakes. Of their 55 forms, 51 kept their energy within 0.05 eV. The other four differed by 0.3 to 0.5 eV (20 to 35% of r²SCAN's mean gap), two each way, so a search can miss a lower form. The two that fell were among the five traps beside F or Cl, so the level (+1/−1) may well be too high, there by 0.15 eV. In cells four times as large, relaxed again in r²SCAN at the lower cutoff and with no new search, 55 formation energies moved by 0.13 eV, and 39 levels by 0.12 (root mean squares; both about 9% of that gap). Those of charged added O, of two holes and of two trapped electrons moved by up to 0.5. At the same structures, 16 r²SCAN levels differed in VASP by 0.04 eV, and 47 formation energies by 0.08 (root mean squares; 3 and 6% of that gap). At 15 sites this defect's formation energy at +1 was higher there, by 0.13 eV (9%) on average, for a reason that we haven't traced. From each method's conduction edge, 27 two-electron levels of added O, and of N, F or Cl in an O's place, lay on average 0.60 eV higher in r²SCAN than in the RPA with G₀W₀'s edge, and 0.42 higher in HSE06 (20 and 14% of G₀W₀'s gap). DD-PBE0's and HISS's differed from the RPA's by 2 and 4% of it (root mean squares)."}, "lab_check": {"levels": "No energy or level of this defect in an amorphous film was compared with a measurement, so those and their trends with composition are unchecked. In crystals, the enthalpies of making ZnCl₂, GaCl₃ and InCl₃ from their metals' oxides and Cl₂, with O₂ given off, were compared with measured ones, at 298 K and with r²SCAN's harmonic modes. HSE06's were 0.06 eV off for each Cl (a root mean square; 25% of these small enthalpies), within our bar of 0.2 eV, r²SCAN's 28%, DD-PBE0's 24% and HISS's 9%. HSE06's changes between metals were off by 12% of the measured changes, within our bar of 50%. None has dispersion, which would lower these open crystals, so errors may cancel there. HSE06's gap of amorphous InGaZnO₄ is 21% under measured ones, and DD-PBE0's and HISS's are 8 to 9% over."}, "density_g/cm³": 5.88, "sites": "8 in 8 cells, each an O that was chosen at random, apart from its cell's others", "of_which_are_in_a_lower_form_of_their_cell,_to_which_the_defect_led,_and_needn't_be_typical": 2, "of_which_had_their_hops_searched,_and_so_could_settle_lower": 8, "mean_gap_eV": {"r²SCAN": 1.37, "HSE06": 2.48, "DD-PBE0": 3.45, "HISS": 3.41, "HSE06, relaxed": 2.54}, "sites_with_a_form_from_r²SCAN's_search,_by_charge": {"+1": 8, "−1": 8}, "sites_with_both_even_charges,_by_the_stablest_at_the_conduction_edge": {"r²SCAN": {"+1": 8}, "HSE06": {"+1": 8}, "DD-PBE0": {"+1": 8}, "HISS": {"+1": 8}, "HSE06, relaxed": {"+1": 8}}, "the level (+1/−1) from the conduction edge, in eV": {"sites": 8, "mean": {"r²SCAN": 0.91, "HSE06": 0.71, "DD-PBE0": 0.31, "HISS": 0.4, "HSE06, relaxed": 0.66}, "standard_deviation": {"r²SCAN": 0.22, "HSE06": 0.22, "DD-PBE0": 0.22, "HISS": 0.25, "HSE06, relaxed": 0.23}, "least": {"r²SCAN": 0.69, "HSE06": 0.5, "DD-PBE0": 0.11, "HISS": 0.15, "HSE06, relaxed": 0.44}, "most": {"r²SCAN": 1.25, "HSE06": 1.07, "DD-PBE0": 0.68, "HISS": 0.83, "HSE06, relaxed": 1.04}, "note": "At 5 of the 8 the trap is shallow in r²SCAN, and a larger cell may not hold it."}, "the formation energy at charge +1, in eV": {"sites": 8, "mean": {"r²SCAN": 1.44, "HSE06": 1.71, "DD-PBE0": 2.1, "HISS": 2.11, "HSE06, relaxed": 1.75}, "standard_deviation": {"r²SCAN": 0.61, "HSE06": 0.6, "DD-PBE0": 0.61, "HISS": 0.65, "HSE06, relaxed": 0.6}, "least": {"r²SCAN": 0.75, "HSE06": 1.07, "DD-PBE0": 1.47, "HISS": 1.45, "HSE06, relaxed": 1.09}, "most": {"r²SCAN": 2.36, "HSE06": 2.67, "DD-PBE0": 3.08, "HISS": 3.26, "HSE06, relaxed": 2.7}}, "the formation energy at charge −1, in eV": {"sites": 8, "mean": {"r²SCAN": 3.26, "HSE06": 3.12, "DD-PBE0": 2.71, "HISS": 2.91, "HSE06, relaxed": 3.07}, "standard_deviation": {"r²SCAN": 0.67, "HSE06": 0.65, "DD-PBE0": 0.65, "HISS": 0.67, "HSE06, relaxed": 0.65}, "least": {"r²SCAN": 2.2, "HSE06": 2.09, "DD-PBE0": 1.7, "HISS": 2.0, "HSE06, relaxed": 2.05}, "most": {"r²SCAN": 4.31, "HSE06": 4.1, "DD-PBE0": 3.65, "HISS": 3.78, "HSE06, relaxed": 4.05}, "note": "At 5 of the 8 the trap is shallow in r²SCAN, and a larger cell may not hold it."}}